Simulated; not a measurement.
{"formula": "Na3UCl7", "space_group": "P1", "property": "band gap", "method": {"name": "HSE06, without phonons or spin–orbit coupling", "program": "dft", "known_error": "We have no test on such magnets, and in our tests on four magnetic dioxides of actinides HSE06 missed the measured gap by 0.3 eV on average."}, "notes": ["The least direct gap is taken within one spin.", "HSE06's band edges were sought on its k-mesh, at points where the ground state's bands lie at or near their edges, and where its own levels pointed to a narrower gap. So a place that symmetry doesn't fix is usually taken from those bands, and is only rough.", "Spin–orbit coupling, which is left out, splits a partly filled f shell, and may change this gap markedly.", "Coordinates of k are in the reciprocal axes of the conventional cell.", "The remaining notes are on the crystal's structure and ground state.", "The ground state's moments on uranium are the spins alone, without the orbital moments that spin–orbit coupling brings. The real moments on uranium, and their order, may be quite different, or they may vanish.", "An order of f orbitals can distort a crystal far more here than it really does.", "r²SCAN+U can choose the wrong magnetic order, or give one to a crystal that really has none."], "caution": "The crystal's structure or ground state is in some doubt; see the notes after the results.", "structure": {"cell": {"a": 6.841, "b": 6.894, "c": 7.174, "alpha": 106.12, "beta": 108.53, "gamma": 99.52}, "sites": [["Na", "1a", 0, 0, 0], ["Na", "1a", 0.1984, 0.667, 0.3843], ["Na", "1a", 0.6846, 0.1859, 0.3736], ["U", "1a", 0.5031, 0.511, 0.9252], ["Cl", "1a", 0.1019, 0.4497, 0.6446], ["Cl", "1a", 0.3407, 0.8206, 0.1074], ["Cl", "1a", 0.3491, 0.3404, 0.1574], ["Cl", "1a", 0.4354, 0.1488, 0.6238], ["Cl", "1a", 0.6393, 0.6955, 0.6953], ["Cl", "1a", 0.8229, 0.3342, 0.0924], ["Cl", "1a", 0.8485, 0.8364, 0.2499]], "relaxed_in": "r²SCAN+U (U = 1 eV on uranium)", "starting_structure": "a calculated one from the Alexandria database"}, "values": {"band_gap_eV": 3.21, "gap_type": "indirect", "valence_top_at": "zone-boundary point k = (0.5, 0.5, −0.5)", "conduction_bottom_at": "zone-boundary point k = (0.5, 0, −0.5)", "least_direct_gap_eV": 3.25, "least_direct_gap_at": "near k = (−0.51, 0.26, 0.43)", "band_gap_with_spin_orbit_eV": null, "sizes_of_the_largest_moments_within_atomic_spheres_μB": {"U": 1.87}}, "ground_state": {"method": "r²SCAN+U", "program": "dft", "energy_above_hull_meV_per_atom": 33, "band_gap_eV": 1.76, "band_gap_with_spin_orbit_eV": 1.61, "magnetic_order": "ferromagnetic", "kind_of_order_is_decided_in_this_method": false}, "notes_on_the_results": {"notes": ["Both edges belong to the majority spin.", "HSE06 with spin–orbit coupling isn't set up here for magnets. The change that the coupling makes in r²SCAN+U would leave a gap of 3.07 eV, but what it does to this partly filled shell there needn't hold in HSE06.", "The remaining notes are on the crystal's structure and ground state.", "The crystal's relaxation began in space group Cm with 11 atoms in the primitive cell, and didn't keep that symmetry.", "The magnetic order is undecided, since the lowest states are too close to rank with confidence."]}, "run_times": {"this_property": ["HSE06 single point with band energies, 2 runs (11 atoms, 3×3×3 k-mesh, bands at 8 k-points, spin-polarised): 13 min each on 16 vCPUs (Intel Xeon).", "PBEsol+U single point, 2 runs (11 atoms, 12 k-points, spin-polarised): 20 s to 2.1 min each on 4 vCPUs (Intel Xeon).", "PBEsol+U search for the lowest filling of the orbitals (11 atoms, 12 k-points, spin-polarised, light settings): 68 s on 4 vCPUs (Intel Xeon).", "Together these used 7.1 vCPU-hours."]}}